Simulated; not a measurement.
{"formula": "AgZn6Ga8", "space_group": "R-3", "property": "electric field gradients and quadrupole couplings", "method": {"name": "r²SCAN", "program": "dft", "known_error": "In our tests on 74 crystals, 83 quadrupole couplings of various elements lay typically 10% from the measured ones, and within 25% four times in five, though small ones can be far off."}, "notes": ["The gradients are for atoms at rest. Vzz is the tensor's principal value of largest size. A coupling is the size of eQVzz/h, for the isotope's tabulated quadrupole moment Q (Stone, IAEA, INDC(NDS)-0833, 2021). A site's number counts its element's sites in the structure's order."], "caution": "Some of these results are doubtful; see the notes after them.", "values": {"sites": {"Ag": {"Vzz_1e21_V_per_m2": 3.99, "asymmetry": 0.0}, "Zn": {"Vzz_1e21_V_per_m2": -2.77, "asymmetry": 0.63, "isotope": "67Zn", "quadrupole_coupling_size_MHz": 8.18, "highest_NQR_line_MHz": 2.3}, "Ga1": {"Vzz_1e21_V_per_m2": -5.4, "asymmetry": 0.0, "Vzz_axis": "along c (towards a neighbouring Ag)", "isotope": "69Ga", "quadrupole_coupling_size_MHz": 22.3, "highest_NQR_line_MHz": 11.2}, "Ga2": {"Vzz_1e21_V_per_m2": 5.19, "asymmetry": 0.47, "Vzz_axis": "at 68° to its shortest bond (to Zn)", "isotope": "69Ga", "quadrupole_coupling_size_MHz": 21.4, "highest_NQR_line_MHz": 11.1}}}, "structure": {"cell": {"a": 8.625, "c": 11.865}, "sites": [["Ag", "3a", 0, 0, 0], ["Zn", "18f", 0.0623, 0.212, 0.4132], ["Ga", "6c", 0, 0, 0.2297], ["Ga", "18f", 0.0357, 0.416, 0.5784]], "relaxed_in": "r²SCAN", "starting_structure": "a calculated one from the Alexandria database"}, "ground_state": {"method": "r²SCAN", "program": "dft", "energy_above_hull_meV_per_atom": 98, "magnetic_order": "none"}, "notes_on_the_results": {"notes": ["By Löwdin's projections, Ga1's p orbital along the axis of Vzz holds 0.91 electrons, and the two across it 0.66 each on average; Ga2's p orbital along the axis of Vzz holds 0.74 electrons, and the two across it 0.84 each on average. These counts move charge from anions to cations, so they compare only between sites with like neighbours, and to about 0.03 electron. In our tests such counts followed large changes of a gradient, but not always those of about 10%.", "At Ag and Zn, a coarser mesh of k-points may change the gradient by up to a quarter, or by 0.04 × 10²¹ V/m² where it is small."]}, "run_times": {"this_property": ["r²SCAN single point with electric field gradients, 2 runs (15 atoms): 11 s (432 k-points) and 39 s (864 k-points) on 16 vCPUs.", "r²SCAN single point (15 atoms, 432 k-points): 26 s on 16 vCPUs (Intel Xeon).", "Together these used 20 vCPU-minutes."]}}